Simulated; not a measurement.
{"formula": "Mo2N", "space_group": "I4_1/amd", "property": "the elastic constants, and the bulk, shear and Young's moduli", "method": {"name": "small strains, starting from the crystal as relaxed in BLYP", "program": "our DFT code", "run_in": "BLYP", "as_run": ["Our DFT code strained the relaxed crystal, in BLYP."], "in_general": "The cell is strained slightly along each independent direction, its atoms are relaxed, and the elastic constants are read from the stresses, in the ground state's own method and magnetic order. The moduli are Hill's means for a dense polycrystal at 0 K. They say how a perfect crystal gives at first, and nothing of when it yields or breaks. Our DFT code, VASP or ABINIT gives the forces and stresses, and our own scripts fit the constants to them. Outside our DFT code they also relax the atoms, and they correct VASP's stress for its cutoff."}, "notes": ["Our DFT code strained the relaxed crystal, in BLYP."], "caution": "Some of these results are doubtful; see the notes after them.", "structure": {"origin_choice": 2, "cell": {"a": 4.311, "c": 8.135}, "sites": [["Mo", "8e", 0, 0.25, 0.1364], ["N", "4a", 0, 0.75, 0.125]], "relaxed_in": "BLYP", "starting_structure": "a measured one from the Crystallography Open Database"}, "values": {"bulk_modulus_in_GPa": null, "shear_modulus_in_GPa": null, "Young's_modulus_in_GPa": null}, "notes_on_the_results": {"notes": ["Stiffness: no reliable result. Two cells with opposite strains lie on average 3.51 meV per atom lower than they would if their stress were linear in the strain, so the stresses give no reliable elastic constants. That happens where a strain of that size tips the atoms towards another arrangement.", "A linear fit to the stresses all the same gives, in GPa, C₁₁ = 478, C₁₂ = 131, C₁₃ = 199, C₃₃ = 333, C₄₄ = 31.3, C₆₆ = 132 (atoms relaxed under strains of about 2%, x along a and y in the plane of a and b). Hill's mean of those gives a bulk modulus of 259 GPa and a shear modulus of 72.6 GPa. These numbers may be far off, and don't count as results."]}, "run_times": {"this_calculation": ["Our DFT code, BLYP relaxation in a fixed cell for the elastic constants, 5 runs (6 atoms, 16×16×16 k-mesh): from 5 s (3 steps) to 2.8 min (12 steps) on 16 vCPUs, summing to 6.0 min.", "Our DFT code, BLYP single point for the elastic constants (6 atoms, 16×16×16 k-mesh): 6 s on 4 vCPUs (AMD EPYC).", "Together these used 96 vCPU-minutes."]}}